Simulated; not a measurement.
{"formula": "Rb2NaTcF6", "space_group": "I4/mmm", "property": "band gap", "method": {"name": "HSE06, without phonons or spin–orbit coupling", "program": "dft", "known_error": "In our one test on a magnet of a 4d or 5d metal HSE06's gap was about 2 eV wider than the measured one, and in 44 magnetic insulators of 3d metals it missed by 0.7 eV on average."}, "notes": ["Whether the gap is direct is judged in the zone of the magnetic cell, which is twice as large as the crystal's primitive cell and folds its bands.", "Excitations within a partly filled d shell can absorb light far below this gap.", "The remaining notes are on the crystal's structure and ground state.", "r²SCAN can choose the wrong magnetic order, or give one to a crystal that really has none."], "caution": "The crystal's structure or ground state is in some doubt; see the notes after the results.", "structure": {"cell": {"a": 6.08, "c": 8.439}, "sites": [["Rb", "4d", 0, 0.5, 0.25], ["Na", "2a", 0, 0, 0], ["Tc", "2b", 0, 0, 0.5], ["F", "4e", 0, 0, 0.2656], ["F", "8h", 0.2614, 0.2614, 0]], "relaxed_in": "r²SCAN", "starting_structure": "a calculated one from the Alexandria database"}, "values": {"band_gap_eV": 2.65, "gap_type": "indirect, but nearly direct", "least_direct_gap_eV": 2.67}, "ground_state": {"method": "r²SCAN", "program": "dft", "energy_above_hull_meV_per_atom": 49, "band_gap_eV": 0.88, "magnetic_order": "antiferromagnetic", "kind_of_order_is_decided_in_this_method": false}, "notes_on_the_results": {"notes": ["The remaining notes are on the crystal's structure and ground state.", "The magnetic order is undecided, since the lowest states are too close to rank with confidence.", "The gap depends on the order: in r²SCAN and on the same k-points, another state, with a net moment of 2.0 μB per formula unit, has a gap that is 0.08 eV narrower."]}, "run_times": {"this_property": ["HSE06 single point with band energies (20 atoms, 32 k-points, bands at 1 k-point, spin-polarised): 36 s on 16 vCPUs (Intel Xeon)."]}}